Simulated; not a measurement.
{"formula": "Y3Zn4Sn2", "space_group": "C2/m", "property": "orbital make-up of the electronic states", "method": {"name": "r²SCAN, with Löwdin's projections of the states", "program": "our DFT code", "known_error": "In our tests on 61 crystals, our DFT code and VASP agreed within 0.05 eV on a centre and 1 point on a share nine times in ten, but another choice of orbitals often changes a share by 10 to 60% of itself, and typically moves a centre by 0.1 eV, or by 0.3 for an early metal's d and 0.7 for a metal's p."}, "notes": ["Our DFT code projects the states on free atoms' orbitals, made orthogonal by Löwdin's method, and our own script averages over energy, so counts and shares are approximate.", "A shell's centre is the mean energy of the middle 80% of its filled states, over all its element's atoms, and its marks are the means around their 10% and 90% points. Its count includes its share of the bonds, so a formally empty shell has one too.", "In our tests against measurement (in arXiv:1505.05245 and arXiv:2007.11150), r²SCAN put the d states of Zn and Cd 1.6 to 3.2 eV too high.", "Energies are from the Fermi level, and states are counted down to −17 eV. A shell may have gaps between its marks, so its centre is a mean and needn't be a level. Weight in a distant band can pull a mark far out, and the centre too.", "Densities of states are of both spins, and are converged to about 5%, except beside narrow peaks and in dips. Those at the Fermi level are averaged over about 0.1 eV, so beside a steep edge they take in its tail.", "The rest of the states lies in shells that aren't named, such as most elements' outer s, or in no orbital, as between the atoms. Most metals' empty p shells aren't projected on, so their neighbours' counts and shares take in part of that weight.", "The d shell of Y is wide enough to take in part of the neighbours' states, so its weight in the filled states and at the Fermi level can be too high.", "These states are calculated without spin–orbit coupling, which would split Sn 5p."], "values": {"filled_shells": {"Y 4d": {"electrons_per_atom": 2.4, "centre_eV": -2.01, "lower_mark_eV": -6.3, "upper_mark_eV": -0.3}, "Zn 3d": {"electrons_per_atom": 9.9, "centre_eV": -7.39, "lower_mark_eV": -7.8, "upper_mark_eV": -6.9}, "Sn 5s": {"electrons_per_atom": 1.4, "centre_eV": -7.8, "lower_mark_eV": -9.0, "upper_mark_eV": -4.0}, "Sn 5p": {"electrons_per_atom": 3.6, "centre_eV": -2.42, "lower_mark_eV": -5.5, "upper_mark_eV": -0.9}}, "states_at_the_fermi_level_per_eV_per_atom": 0.34, "mean_states_per_eV_per_atom_in_ranges_from_the_fermi_level": {"−1.5 to 0 eV": 0.54, "−0.3 to 0 eV": 0.44, "0 to 0.3 eV": 0.33, "0 to 1.5 eV": 0.36}, "shares_at_the_fermi_level_percent": {"Y 4d": 68, "Sn 5p": 10, "Zn 3d": 1, "the rest": 21}, "states_at_the_fermi_level_per_eV_per_atom_of_its_element": {"Y 4d": 0.7, "Zn 3d": 0.008, "Sn 5s": 0.005, "Sn 5p": 0.15}}, "structure": {"cell": {"a": 11.042, "b": 4.448, "c": 8.557, "beta": 109.63}, "sites": [["Y", "2a", 0, 0, 0], ["Y", "4i", 0.3304, 0, 0.3337], ["Zn", "4i", 0.0156, 0, 0.3628], ["Zn", "4i", 0.2476, 0, 0.9309], ["Sn", "4i", 0.3857, 0, 0.7226]], "relaxed_in": "r²SCAN", "starting_structure": "a calculated one from the Alexandria database"}, "ground_state": {"method": "r²SCAN", "program": "our DFT code", "energy_above_hull_meV_per_atom": 19, "magnetic_order": "none"}, "notes_on_the_results": {"notes": ["Within 1.5 eV of the Fermi level the density of states, per eV and atom and averaged over about 0.1 eV, is highest (0.75) at the lower end of that range. Within 1.5 eV of the Fermi level it is lowest (0.26) at +0.95 eV."]}, "run_times": {"this_property": ["Our DFT code, r²SCAN single point with density of states (9 atoms, 405 k-points, 2,048-point k-mesh for the density of states): 44 s on 16 vCPUs (AMD EPYC)."]}}